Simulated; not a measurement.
{"material": "amorphous Ti₀.₆Tb₀.₄O₁.₈ on 4H-SiC", "family": "amorphous insulators on GaN and silicon carbide", "design": {"channel": "4H-SiC", "host": "Ti", "guest": "Tb", "share": 0.4, "nitrogen": 0}, "what": "one periodic stack of amorphous Ti₀.₆Tb₀.₄O₁.₈ and 4H-SiC(0001), with two interfaces", "formula": "Tb14Ti21C120H24O75Si120", "method": "Quenched from the melt with the learned potential PET-MAD, and partly relaxed in r²SCAN (our DFT code) with the channel's inner planes held. The barriers use this stack's line-up, HSE06 edges for the channel, and dielectric-dependent PBE0 edges for the vibrating glass. The channel is two mirrored halves, whose backs are capped with hydrogen and face each other across a gap.", "check_against_measurements": {"summary": "Barriers for holes were compared with 18 photoemission values from three groups, mostly of simple oxides on GaN. A change of insulator within one group's values was 0.63 eV off, against 1.03 eV for predicting no change, but among the metal oxides alone it was hardly better than predicting no change. Barriers for electrons failed the same check (1.6 eV off, no better than no change), and oxynitrides, the interface's own dipole and the other properties are unchecked.", "properties": {"barrier for holes": {"bar": "missed, with an error in a change of 0.63 eV, where 0.5 was allowed and predicting no change gives 1.03", "least_change_taken_as_resolved": "0.65 eV"}}, "failed": {"barrier for electrons": "an error in a change of 1.63 eV, against a bar of 0.50 and 1.60 for predicting no change"}}, "caveats": ["The learned potential treated Tb as Y. DFT has Tb with its 4f shell in the core, so the edges leave out any 4f levels.", "The hybrid's gaps of these glasses can miss those of real films by about 2 eV either way. Silica's is 9.9 eV against a measured 8.9 (Afanas'ev and Stesmans, 2000), and MgO's barriers on GaN are 2.3 eV for holes and 0.1 for electrons, against a measured 1.2 and 2.8 (Supardan and colleagues, 2019)."], "caution": "Some of these results are doubtful; see the notes after them.", "quench_ps": 13.8, "barriers_ev": {"electrons": -0.126, "holes": 2.135}, "r2scan_gap_at_one_k_point_ev": 1.833, "largest_force_left_ev_angstrom": 0.049, "structure_from_learned_potential": {"lattice_angstrom": [[9.228, 5.328, 0.0], [-9.228, 5.328, 0.0], [0.0, 0.0, 43.907]], "sites_fractional": [["Si", 0.9975, 0.5001, 0.6235], ["Si", 0.161, 0.8335, 0.6245], ["Si", 0.9971, 0.003, 0.6216], ["Si", 0.1651, 0.3349, 0.6231], ["Si", 0.3341, 0.6725, 0.625], ["Si", 0.3255, 0.1619, 0.625], ["Si", 0.4986, 0.5007, 0.6251], ["Si", 0.6626, 0.8339, 0.6257], ["Si", 0.502, 0.0028, 0.6255], ["Si", 0.6623, 0.3337, 0.6261], ["Si", 0.8346, 0.6685, 0.6234], ["Si", 0.8348, 0.1753, 0.626], ["C", 0.1649, 0.6684, 0.6105], ["C", 0.3318, 0.9987, 0.6111], ["C", 0.1657, 0.169, 0.6088], ["C", 0.3334, 0.5038, 0.6107], ["C", 0.4998, 0.8364, 0.6099], ["C", 0.4948, 0.3316, 0.611], ["C", 0.6658, 0.668, 0.6107], ["C", 0.8287, 0.0031, 0.611], ["C", 0.666, 0.1694, 0.6107], ["C", 0.8304, 0.4993, 0.61], ["C", 0.9982, 0.8354, 0.6086], ["C", 0.9999, 0.3358, 0.6093], ["Si", 0.1666, 0.6671, 0.5671], ["Si", 0.3334, 0.9997, 0.5674], ["Si", 0.167, 0.1674, 0.5664], ["Si", 0.3336, 0.501, 0.5672], ["Si", 0.5002, 0.8341, 0.5671], ["Si", 0.499, 0.3328, 0.5676], ["Si", 0.6664, 0.667, 0.5673], ["Si", 0.8316, 0.0005, 0.5674], ["Si", 0.6666, 0.167, 0.5675], ["Si", 0.8324, 0.4993, 0.567], ["Si", 0.9998, 0.8334, 0.5663], ["Si", 0.9996, 0.3334, 0.5667], ["C", 0.1667, 0.5, 0.5526], ["C", 0.3333, 0.8333, 0.5526], ["C", 0.1667, 1.0, 0.5526], ["C", 0.3333, 0.3333, 0.5526], ["C", 0.5, 0.6667, 0.5526], ["C", 0.5, 0.1667, 0.5526], ["C", 0.6667, 0.5, 0.5526], ["C", 0.8333, 0.8333, 0.5526], ["C", 0.6667, 1.0, 0.5526], ["C", 0.8333, 0.3333, 0.5526], ["C", 0.0, 0.6667, 0.5526], ["C", 0.0, 0.1667, 0.5526], ["Si", 0.1667, 0.5, 0.5094], ["Si", 0.3333, 0.8333, 0.5094], ["Si", 0.1667, 1.0, 0.5094], ["Si", 0.3333, 0.3333, 0.5094], ["Si", 0.5, 0.6667, 0.5094], ["Si", 0.5, 0.1667, 0.5094], ["Si", 0.6667, 0.5, 0.5094], ["Si", 0.8333, 0.8333, 0.5094], ["Si", 0.6667, 1.0, 0.5094], ["Si", 0.8333, 0.3333, 0.5094], ["Si", 0.0, 0.6667, 0.5094], ["Si", 0.0, 0.1667, 0.5094], ["C", 0.1667, 0.6667, 0.4951], ["C", 0.3333, 0.0, 0.4951], ["C", 0.1667, 0.1667, 0.4951], ["C", 0.3333, 0.5, 0.4951], ["C", 0.5, 0.8333, 0.4951], ["C", 0.5, 0.3333, 0.4951], ["C", 0.6667, 0.6667, 0.4951], ["C", 0.8333, 0.0, 0.4951], ["C", 0.6667, 0.1667, 0.4951], ["C", 0.8333, 0.5, 0.4951], ["C", 0.0, 0.8333, 0.4951], ["C", 0.0, 0.3333, 0.4951], ["Si", 0.1667, 0.6667, 0.4521], ["Si", 0.3333, 0.0, 0.4521], ["Si", 0.1667, 0.1667, 0.4521], ["Si", 0.3333, 0.5, 0.4521], ["Si", 0.5, 0.8333, 0.4521], ["Si", 0.5, 0.3333, 0.4521], ["Si", 0.6667, 0.6667, 0.4521], ["Si", 0.8333, 0.0, 0.4521], ["Si", 0.6667, 0.1667, 0.4521], ["Si", 0.8333, 0.5, 0.4521], ["Si", 0.0, 0.8333, 0.4521], ["Si", 0.0, 0.3333, 0.4521], ["C", 1.0, 0.5, 0.4379], ["C", 0.1667, 0.8333, 0.4379], ["C", 0.0, 0.0, 0.4379], ["C", 0.1667, 0.3333, 0.4379], ["C", 0.3333, 0.6667, 0.4379], ["C", 0.3333, 0.1667, 0.4379], ["C", 0.5, 0.5, 0.4379], ["C", 0.6667, 0.8333, 0.4379], ["C", 0.5, 1.0, 0.4379], ["C", 0.6667, 0.3333, 0.4379], ["C", 0.8333, 0.6667, 0.4379], ["C", 0.8333, 0.1667, 0.4379], ["Si", 1.0, 0.5, 0.3948], ["Si", 0.1667, 0.8333, 0.3948], ["Si", 0.0, 0.0, 0.3948], ["Si", 0.1667, 0.3333, 0.3948], ["Si", 0.3333, 0.6667, 0.3948], ["Si", 0.3333, 0.1667, 0.3948], ["Si", 0.5, 0.5, 0.3948], ["Si", 0.6667, 0.8333, 0.3948], ["Si", 0.5, 1.0, 0.3948], ["Si", 0.6667, 0.3333, 0.3948], ["Si", 0.8333, 0.6667, 0.3948], ["Si", 0.8333, 0.1667, 0.3948], ["C", 0.1667, 0.6667, 0.3804], ["C", 0.3333, 0.0, 0.3804], ["C", 0.1667, 0.1667, 0.3804], ["C", 0.3333, 0.5, 0.3804], ["C", 0.5, 0.8333, 0.3804], ["C", 0.5, 0.3333, 0.3804], ["C", 0.6667, 0.6667, 0.3804], ["C", 0.8333, 0.0, 0.3804], ["C", 0.6667, 0.1667, 0.3804], ["C", 0.8333, 0.5, 0.3804], ["C", 0.0, 0.8333, 0.3804], ["C", 0.0, 0.3333, 0.3804], ["H", 0.1667, 0.6667, 0.356], ["H", 0.3333, 0.0, 0.356], ["H", 0.1667, 0.1667, 0.356], ["H", 0.3333, 0.5, 0.356], ["H", 0.5, 0.8333, 0.356], ["H", 0.5, 0.3333, 0.356], ["H", 0.6667, 0.6667, 0.356], ["H", 0.8333, 0.0, 0.356], ["H", 0.6667, 0.1667, 0.356], ["H", 0.8333, 0.5, 0.356], ["H", 0.0, 0.8333, 0.356], ["H", 0.0, 0.3333, 0.356], ["Si", 0.0008, 0.5017, 0.0001], ["Si", 0.1685, 0.8361, 0.9997], ["Si", 0.9999, 0.0001, 0.9986], ["Si", 0.1674, 0.3397, 0.9993], ["Si", 0.3368, 0.6704, 0.9993], ["Si", 0.327, 0.1633, 0.9999], ["Si", 0.4979, 0.5, 0.9987], ["Si", 0.6681, 0.8365, 0.9988], ["Si", 0.5001, 0.0074, 0.0005], ["Si", 0.6667, 0.3343, 0.0007], ["Si", 0.8361, 0.6664, 0.0005], ["Si", 0.8392, 0.1739, 0.9989], ["C", 0.1681, 0.6688, 0.0133], ["C", 0.3317, 0.0013, 0.0152], ["C", 0.1638, 0.1694, 0.0135], ["C", 0.3348, 0.5028, 0.0141], ["C", 0.5021, 0.8378, 0.0137], ["C", 0.4977, 0.3325, 0.0133], ["C", 0.667, 0.6674, 0.013], ["C", 0.8347, 0.0032, 0.0128], ["C", 0.6709, 0.1706, 0.0141], ["C", 0.8338, 0.5002, 0.0148], ["C", 0.0007, 0.8347, 0.0142], ["C", 0.0024, 0.3375, 0.0147], ["Si", 0.1671, 0.6671, 0.0569], ["Si", 0.3327, 0.0, 0.0576], ["Si", 0.1658, 0.1671, 0.0569], ["Si", 0.3336, 0.5004, 0.0571], ["Si", 0.5004, 0.834, 0.0569], ["Si", 0.4994, 0.3331, 0.0569], ["Si", 0.6664, 0.6668, 0.0568], ["Si", 0.8336, 0.0007, 0.0566], ["Si", 0.6678, 0.1674, 0.0572], ["Si", 0.8335, 0.4999, 0.0576], ["Si", 0.0003, 0.8338, 0.0572], ["Si", 0.0005, 0.334, 0.0574], ["C", 0.1667, 0.5, 0.0716], ["C", 0.3333, 0.8333, 0.0716], ["C", 0.1667, 1.0, 0.0716], ["C", 0.3333, 0.3333, 0.0716], ["C", 0.5, 0.6667, 0.0716], ["C", 0.5, 0.1667, 0.0716], ["C", 0.6667, 0.5, 0.0716], ["C", 0.8333, 0.8333, 0.0716], ["C", 0.6667, 1.0, 0.0716], ["C", 0.8333, 0.3333, 0.0716], ["C", 0.0, 0.6667, 0.0716], ["C", 0.0, 0.1667, 0.0716], ["Si", 0.1667, 0.5, 0.1147], ["Si", 0.3333, 0.8333, 0.1147], ["Si", 0.1667, 1.0, 0.1147], ["Si", 0.3333, 0.3333, 0.1147], ["Si", 0.5, 0.6667, 0.1147], ["Si", 0.5, 0.1667, 0.1147], ["Si", 0.6667, 0.5, 0.1147], ["Si", 0.8333, 0.8333, 0.1147], ["Si", 0.6667, 1.0, 0.1147], ["Si", 0.8333, 0.3333, 0.1147], ["Si", 0.0, 0.6667, 0.1147], ["Si", 0.0, 0.1667, 0.1147], ["C", 0.1667, 0.6667, 0.1291], ["C", 0.3333, 0.0, 0.1291], ["C", 0.1667, 0.1667, 0.1291], ["C", 0.3333, 0.5, 0.1291], ["C", 0.5, 0.8333, 0.1291], ["C", 0.5, 0.3333, 0.1291], ["C", 0.6667, 0.6667, 0.1291], ["C", 0.8333, 0.0, 0.1291], ["C", 0.6667, 0.1667, 0.1291], ["C", 0.8333, 0.5, 0.1291], ["C", 0.0, 0.8333, 0.1291], ["C", 0.0, 0.3333, 0.1291], ["Si", 0.1667, 0.6667, 0.172], ["Si", 0.3333, 0.0, 0.172], ["Si", 0.1667, 0.1667, 0.172], ["Si", 0.3333, 0.5, 0.172], ["Si", 0.5, 0.8333, 0.172], ["Si", 0.5, 0.3333, 0.172], ["Si", 0.6667, 0.6667, 0.172], ["Si", 0.8333, 0.0, 0.172], ["Si", 0.6667, 0.1667, 0.172], ["Si", 0.8333, 0.5, 0.172], ["Si", 0.0, 0.8333, 0.172], ["Si", 0.0, 0.3333, 0.172], ["C", 1.0, 0.5, 0.1862], ["C", 0.1667, 0.8333, 0.1862], ["C", 0.0, 0.0, 0.1862], ["C", 0.1667, 0.3333, 0.1862], ["C", 0.3333, 0.6667, 0.1862], ["C", 0.3333, 0.1667, 0.1862], ["C", 0.5, 0.5, 0.1862], ["C", 0.6667, 0.8333, 0.1862], ["C", 0.5, 1.0, 0.1862], ["C", 0.6667, 0.3333, 0.1862], ["C", 0.8333, 0.6667, 0.1862], ["C", 0.8333, 0.1667, 0.1862], ["Si", 1.0, 0.5, 0.2294], ["Si", 0.1667, 0.8333, 0.2294], ["Si", 0.0, 0.0, 0.2294], ["Si", 0.1667, 0.3333, 0.2294], ["Si", 0.3333, 0.6667, 0.2294], ["Si", 0.3333, 0.1667, 0.2294], ["Si", 0.5, 0.5, 0.2294], ["Si", 0.6667, 0.8333, 0.2294], ["Si", 0.5, 1.0, 0.2294], ["Si", 0.6667, 0.3333, 0.2294], ["Si", 0.8333, 0.6667, 0.2294], ["Si", 0.8333, 0.1667, 0.2294], ["C", 0.1667, 0.6667, 0.2437], ["C", 0.3333, 0.0, 0.2437], ["C", 0.1667, 0.1667, 0.2437], ["C", 0.3333, 0.5, 0.2437], ["C", 0.5, 0.8333, 0.2437], ["C", 0.5, 0.3333, 0.2437], ["C", 0.6667, 0.6667, 0.2437], ["C", 0.8333, 0.0, 0.2437], ["C", 0.6667, 0.1667, 0.2437], ["C", 0.8333, 0.5, 0.2437], ["C", 0.0, 0.8333, 0.2437], ["C", 0.0, 0.3333, 0.2437], ["H", 0.1667, 0.6667, 0.2681], ["H", 0.3333, 0.0, 0.2681], ["H", 0.1667, 0.1667, 0.2681], ["H", 0.3333, 0.5, 0.2681], ["H", 0.5, 0.8333, 0.2681], ["H", 0.5, 0.3333, 0.2681], ["H", 0.6667, 0.6667, 0.2681], ["H", 0.8333, 0.0, 0.2681], ["H", 0.6667, 0.1667, 0.2681], ["H", 0.8333, 0.5, 0.2681], ["H", 0.0, 0.8333, 0.2681], ["H", 0.0, 0.3333, 0.2681], ["Ti", 0.5214, 0.4733, 0.8242], ["Ti", 0.9004, 0.7599, 0.7454], ["O", 0.1621, 0.3338, 0.6606], ["O", 0.5063, 0.6078, 0.8528], ["O", 0.6721, 0.8378, 0.9613], ["O", 0.8503, 0.8029, 0.8246], ["O", 0.0353, 0.7048, 0.8298], ["O", 0.3462, 0.6962, 0.662], ["O", 0.0038, 0.9869, 0.9611], ["O", 0.0197, 0.0847, 0.852], ["O", 0.3543, 0.311, 0.8363], ["Tb", 0.7384, 0.3112, 0.8627], ["O", 0.0013, 0.202, 0.9071], ["Ti", 0.5263, 0.6948, 0.7627], ["O", 0.8578, 0.1996, 0.8535], ["O", 0.4824, 0.2136, 0.7264], ["Tb", 0.1292, 0.2614, 0.754], ["O", 0.8758, 0.3862, 0.9105], ["O", 0.3786, 0.8831, 0.8919], ["O", 0.7212, 0.7796, 0.7444], ["O", 0.4841, 0.4907, 0.9611], ["O", 0.0147, 0.3408, 0.784], ["Ti", 0.8471, 0.0709, 0.8828], ["O", 0.2656, 0.0288, 0.8438], ["O", 0.8325, 0.5963, 0.7138], ["O", 0.4013, 0.0273, 0.789], ["O", 0.7495, 0.3295, 0.7451], ["Tb", 0.2531, 0.9554, 0.7492], ["O", 0.3429, 0.8416, 0.7151], ["O", 0.4856, 0.6805, 0.9117], ["Tb", 0.6721, 0.6657, 0.694], ["O", 0.4997, 0.0264, 0.9643], ["O", 0.5381, 0.4808, 0.7295], ["O", 0.1861, 0.4961, 0.91], ["O", 0.8109, 0.5957, 0.7728], ["O", 0.2974, 0.1407, 0.6622], ["O", 0.9047, 0.9038, 0.7081], ["O", 0.3494, 0.6733, 0.9621], ["O", 0.9886, 0.4942, 0.9624], ["Ti", 0.8251, 0.9998, 0.7277], ["Tb", 0.1833, 0.3107, 0.8708], ["O", 0.8454, 0.6691, 0.6607], ["O", 0.7119, 0.5217, 0.9133], ["Ti", 0.1031, 0.9774, 0.6869], ["O", 0.1365, 0.8301, 0.6619], ["Tb", 0.1571, 0.5893, 0.8056], ["O", 0.5405, 0.103, 0.842], ["O", 0.6453, 0.8207, 0.6631], ["O", 0.0736, 0.8152, 0.7147], ["O", 0.0757, 0.544, 0.7122], ["Tb", 0.3654, 0.3215, 0.6954], ["Ti", 0.1398, 0.9643, 0.937], ["O", 0.0351, 0.8684, 0.7704], ["Ti", 0.0534, 0.3675, 0.6901], ["Ti", 0.818, 0.4813, 0.9387], ["O", 0.2685, 0.071, 0.9046], ["Tb", 0.6764, 0.1944, 0.6968], ["O", 0.1917, 0.4892, 0.8451], ["O", 0.5268, 0.3348, 0.7918], ["O", 0.6549, 0.9854, 0.7139], ["O", 0.5697, 0.6156, 0.7963], ["Ti", 0.9867, 0.6461, 0.6894], ["O", 0.1674, 0.3635, 0.9617], ["O", 0.9989, 0.5006, 0.6612], ["Tb", 0.7584, 0.7434, 0.9274], ["O", 0.6968, 0.5159, 0.8415], ["Ti", 0.2557, 0.6445, 0.7338], ["O", 0.9178, 0.0587, 0.7641], ["Ti", 0.0025, 0.3388, 0.9347], ["O", 0.2319, 0.1522, 0.7819], ["O", 0.3105, 0.5618, 0.7673], ["O", 0.3068, 0.1481, 0.9629], ["O", 0.5156, 0.0043, 0.6633], ["O", 0.3602, 0.7908, 0.8269], ["Tb", 0.0413, 0.8936, 0.8601], ["O", 0.8564, 0.4338, 0.8144], ["O", 0.6538, 0.3279, 0.663], ["O", 0.1717, 0.8467, 0.9622], ["O", 0.5375, 0.8535, 0.7771], ["O", 0.7887, 0.8535, 0.8815], ["Ti", 0.8569, 0.6231, 0.8133], ["O", 0.6681, 0.3439, 0.9624], ["Ti", 0.8297, 0.3136, 0.7819], ["Ti", 0.5065, 0.956, 0.8106], ["O", 0.7187, 0.135, 0.7949], ["O", 0.0038, 0.0112, 0.6584], ["O", 0.6952, 0.0358, 0.9033], ["O", 0.8673, 0.2022, 0.9619], ["O", 0.8503, 0.2072, 0.6628], ["Ti", 0.3522, 0.1585, 0.8097], ["O", 0.5002, 0.4985, 0.6626], ["O", 0.6641, 0.9142, 0.8339], ["O", 0.1904, 0.7179, 0.7626], ["O", 0.8427, 0.6539, 0.9631], ["O", 0.1867, 0.1121, 0.7176], ["Ti", 0.6859, 0.7676, 0.8462], ["O", 0.0007, 0.8386, 0.91], ["O", 0.9419, 0.2136, 0.7169], ["O", 0.4642, 0.6927, 0.7187], ["Tb", 0.3461, 0.6744, 0.8712], ["Ti", 0.4018, 0.0507, 0.8758], ["Ti", 0.593, 0.3685, 0.7505], ["O", 0.5489, 0.2192, 0.8927], ["Tb", 0.4654, 0.2939, 0.9295], ["O", 0.35, 0.3834, 0.9071], ["Ti", 0.3446, 0.5217, 0.9331], ["Tb", 0.8774, 0.07, 0.8123], ["O", 0.2155, 0.4079, 0.7147], ["Ti", 0.4774, 0.8361, 0.6899], ["Tb", 0.5166, 0.8876, 0.9333]]}, "structure_after_r2scan": {"lattice_angstrom": [[9.228, 5.328, 0.0], [-9.228, 5.328, 0.0], [0.0, 0.0, 43.907]], "sites_fractional": [["Si", 0.9974, 0.4975, 0.6228], ["Si", 0.1623, 0.8312, 0.6241], ["Si", 0.9983, 0.9999, 0.6222], ["Si", 0.1651, 0.3329, 0.6226], ["Si", 0.3342, 0.6674, 0.624], ["Si", 0.3266, 0.1599, 0.6247], ["Si", 0.5011, 0.4994, 0.624], ["Si", 0.6641, 0.8292, 0.6255], ["Si", 0.5021, 0.9974, 0.6254], ["Si", 0.6623, 0.3298, 0.6261], ["Si", 0.8359, 0.665, 0.6233], ["Si", 0.8357, 0.1725, 0.6255], ["C", 0.1655, 0.666, 0.6102], ["C", 0.3333, 0.9969, 0.6112], ["C", 0.1656, 0.1665, 0.609], ["C", 0.3338, 0.5001, 0.6101], ["C", 0.5007, 0.8326, 0.6098], ["C", 0.4957, 0.3292, 0.6109], ["C", 0.6683, 0.6659, 0.6102], ["C", 0.83, 0.0003, 0.6113], ["C", 0.666, 0.1657, 0.6108], ["C", 0.8301, 0.4961, 0.6098], ["C", 0.999, 0.8331, 0.6088], ["C", 0.0002, 0.3335, 0.609], ["Si", 0.1666, 0.6668, 0.5669], ["Si", 0.3337, 0.9994, 0.5674], ["Si", 0.1669, 0.167, 0.5664], ["Si", 0.3335, 0.5001, 0.5669], ["Si", 0.5005, 0.8336, 0.567], ["Si", 0.4991, 0.3321, 0.5674], ["Si", 0.6671, 0.6667, 0.567], ["Si", 0.8319, 1.0, 0.5674], ["Si", 0.6665, 0.1663, 0.5675], ["Si", 0.8321, 0.4987, 0.5669], ["Si", 0.9997, 0.833, 0.5664], ["Si", 0.9996, 0.3331, 0.5664], ["C", 0.1667, 0.5, 0.5526], ["C", 0.3333, 0.8333, 0.5526], ["C", 0.1667, 1.0, 0.5526], ["C", 0.3333, 0.3333, 0.5526], ["C", 0.5, 0.6667, 0.5526], ["C", 0.5, 0.1667, 0.5526], ["C", 0.6667, 0.5, 0.5526], ["C", 0.8333, 0.8333, 0.5526], ["C", 0.6667, 1.0, 0.5526], ["C", 0.8333, 0.3333, 0.5526], ["C", 0.0, 0.6667, 0.5526], ["C", 0.0, 0.1667, 0.5526], ["Si", 0.1667, 0.5, 0.5094], ["Si", 0.3333, 0.8333, 0.5094], ["Si", 0.1667, 1.0, 0.5094], ["Si", 0.3333, 0.3333, 0.5094], ["Si", 0.5, 0.6667, 0.5094], ["Si", 0.5, 0.1667, 0.5094], ["Si", 0.6667, 0.5, 0.5094], ["Si", 0.8333, 0.8333, 0.5094], ["Si", 0.6667, 1.0, 0.5094], ["Si", 0.8333, 0.3333, 0.5094], ["Si", 0.0, 0.6667, 0.5094], ["Si", 0.0, 0.1667, 0.5094], ["C", 0.1667, 0.6667, 0.4951], ["C", 0.3333, 0.0, 0.4951], ["C", 0.1667, 0.1667, 0.4951], ["C", 0.3333, 0.5, 0.4951], ["C", 0.5, 0.8333, 0.4951], ["C", 0.5, 0.3333, 0.4951], ["C", 0.6667, 0.6667, 0.4951], ["C", 0.8333, 0.0, 0.4951], ["C", 0.6667, 0.1667, 0.4951], ["C", 0.8333, 0.5, 0.4951], ["C", 0.0, 0.8333, 0.4951], ["C", 0.0, 0.3333, 0.4951], ["Si", 0.1667, 0.6667, 0.4521], ["Si", 0.3333, 0.0, 0.4521], ["Si", 0.1667, 0.1667, 0.4521], ["Si", 0.3333, 0.5, 0.4521], ["Si", 0.5, 0.8333, 0.4521], ["Si", 0.5, 0.3333, 0.4521], ["Si", 0.6667, 0.6667, 0.4521], ["Si", 0.8333, 0.0, 0.4521], ["Si", 0.6667, 0.1667, 0.4521], ["Si", 0.8333, 0.5, 0.4521], ["Si", 0.0, 0.8333, 0.4521], ["Si", 0.0, 0.3333, 0.4521], ["C", 1.0, 0.5, 0.4379], ["C", 0.1667, 0.8333, 0.4379], ["C", 0.0, 0.0, 0.4379], ["C", 0.1667, 0.3333, 0.4379], ["C", 0.3333, 0.6667, 0.4379], ["C", 0.3333, 0.1667, 0.4379], ["C", 0.5, 0.5, 0.4379], ["C", 0.6667, 0.8333, 0.4379], ["C", 0.5, 1.0, 0.4379], ["C", 0.6667, 0.3333, 0.4379], ["C", 0.8333, 0.6667, 0.4379], ["C", 0.8333, 0.1667, 0.4379], ["Si", 1.0, 0.5, 0.3948], ["Si", 0.1667, 0.8333, 0.3948], ["Si", 0.0, 0.0, 0.3948], ["Si", 0.1667, 0.3333, 0.3948], ["Si", 0.3333, 0.6667, 0.3948], ["Si", 0.3333, 0.1667, 0.3948], ["Si", 0.5, 0.5, 0.3948], ["Si", 0.6667, 0.8333, 0.3948], ["Si", 0.5, 1.0, 0.3948], ["Si", 0.6667, 0.3333, 0.3948], ["Si", 0.8333, 0.6667, 0.3948], ["Si", 0.8333, 0.1667, 0.3948], ["C", 0.1667, 0.6667, 0.3804], ["C", 0.3333, 0.0, 0.3804], ["C", 0.1667, 0.1667, 0.3804], ["C", 0.3333, 0.5, 0.3804], ["C", 0.5, 0.8333, 0.3804], ["C", 0.5, 0.3333, 0.3804], ["C", 0.6667, 0.6667, 0.3804], ["C", 0.8333, 0.0, 0.3804], ["C", 0.6667, 0.1667, 0.3804], ["C", 0.8333, 0.5, 0.3804], ["C", 0.0, 0.8333, 0.3804], ["C", 0.0, 0.3333, 0.3804], ["H", 0.1667, 0.6667, 0.356], ["H", 0.3333, 0.0, 0.356], ["H", 0.1667, 0.1667, 0.356], ["H", 0.3333, 0.5, 0.356], ["H", 0.5, 0.8333, 0.356], ["H", 0.5, 0.3333, 0.356], ["H", 0.6667, 0.6667, 0.356], ["H", 0.8333, 0.0, 0.356], ["H", 0.6667, 0.1667, 0.356], ["H", 0.8333, 0.5, 0.356], ["H", 0.0, 0.8333, 0.356], ["H", 0.0, 0.3333, 0.356], ["Si", 0.0006, 0.5001, 0.0004], ["Si", 0.1677, 0.8341, 0.0002], ["Si", 0.0003, 0.9996, 0.9994], ["Si", 0.1671, 0.3378, 0.0], ["Si", 0.3363, 0.6685, 0.9995], ["Si", 0.3263, 0.1612, 0.0002], ["Si", 0.4989, 0.4991, 0.9992], ["Si", 0.6682, 0.8351, 0.9989], ["Si", 0.4997, 0.006, 0.0006], ["Si", 0.6676, 0.333, 0.0012], ["Si", 0.8347, 0.6648, 0.0005], ["Si", 0.8384, 0.1713, 0.9997], ["C", 0.168, 0.6672, 0.0134], ["C", 0.3314, 0.9997, 0.0153], ["C", 0.1644, 0.1686, 0.0139], ["C", 0.3351, 0.5015, 0.0142], ["C", 0.5018, 0.8366, 0.0136], ["C", 0.498, 0.3311, 0.0133], ["C", 0.667, 0.6666, 0.0132], ["C", 0.8344, 0.0015, 0.0132], ["C", 0.6703, 0.1689, 0.0144], ["C", 0.834, 0.4996, 0.0149], ["C", 1.0, 0.8329, 0.0142], ["C", 0.002, 0.3359, 0.015], ["Si", 0.167, 0.6667, 0.057], ["Si", 0.3327, 0.9997, 0.0576], ["Si", 0.1659, 0.167, 0.0571], ["Si", 0.3337, 0.5002, 0.0572], ["Si", 0.5003, 0.8338, 0.0568], ["Si", 0.4992, 0.3327, 0.057], ["Si", 0.6665, 0.6666, 0.0568], ["Si", 0.8335, 0.0003, 0.0568], ["Si", 0.6677, 0.167, 0.0574], ["Si", 0.8335, 0.4998, 0.0576], ["Si", 0.9999, 0.8333, 0.0572], ["Si", 0.0003, 0.3337, 0.0575], ["C", 0.1667, 0.5, 0.0716], ["C", 0.3333, 0.8333, 0.0716], ["C", 0.1667, 1.0, 0.0716], ["C", 0.3333, 0.3333, 0.0716], ["C", 0.5, 0.6667, 0.0716], ["C", 0.5, 0.1667, 0.0716], ["C", 0.6667, 0.5, 0.0716], ["C", 0.8333, 0.8333, 0.0716], ["C", 0.6667, 1.0, 0.0716], ["C", 0.8333, 0.3333, 0.0716], ["C", 0.0, 0.6667, 0.0716], ["C", 0.0, 0.1667, 0.0716], ["Si", 0.1667, 0.5, 0.1147], ["Si", 0.3333, 0.8333, 0.1147], ["Si", 0.1667, 1.0, 0.1147], ["Si", 0.3333, 0.3333, 0.1147], ["Si", 0.5, 0.6667, 0.1147], ["Si", 0.5, 0.1667, 0.1147], ["Si", 0.6667, 0.5, 0.1147], ["Si", 0.8333, 0.8333, 0.1147], ["Si", 0.6667, 1.0, 0.1147], ["Si", 0.8333, 0.3333, 0.1147], ["Si", 0.0, 0.6667, 0.1147], ["Si", 0.0, 0.1667, 0.1147], ["C", 0.1667, 0.6667, 0.1291], ["C", 0.3333, 0.0, 0.1291], ["C", 0.1667, 0.1667, 0.1291], ["C", 0.3333, 0.5, 0.1291], ["C", 0.5, 0.8333, 0.1291], ["C", 0.5, 0.3333, 0.1291], ["C", 0.6667, 0.6667, 0.1291], ["C", 0.8333, 0.0, 0.1291], ["C", 0.6667, 0.1667, 0.1291], ["C", 0.8333, 0.5, 0.1291], ["C", 0.0, 0.8333, 0.1291], ["C", 0.0, 0.3333, 0.1291], ["Si", 0.1667, 0.6667, 0.172], ["Si", 0.3333, 0.0, 0.172], ["Si", 0.1667, 0.1667, 0.172], ["Si", 0.3333, 0.5, 0.172], ["Si", 0.5, 0.8333, 0.172], ["Si", 0.5, 0.3333, 0.172], ["Si", 0.6667, 0.6667, 0.172], ["Si", 0.8333, 0.0, 0.172], ["Si", 0.6667, 0.1667, 0.172], ["Si", 0.8333, 0.5, 0.172], ["Si", 0.0, 0.8333, 0.172], ["Si", 0.0, 0.3333, 0.172], ["C", 1.0, 0.5, 0.1862], ["C", 0.1667, 0.8333, 0.1862], ["C", 0.0, 0.0, 0.1862], ["C", 0.1667, 0.3333, 0.1862], ["C", 0.3333, 0.6667, 0.1862], ["C", 0.3333, 0.1667, 0.1862], ["C", 0.5, 0.5, 0.1862], ["C", 0.6667, 0.8333, 0.1862], ["C", 0.5, 1.0, 0.1862], ["C", 0.6667, 0.3333, 0.1862], ["C", 0.8333, 0.6667, 0.1862], ["C", 0.8333, 0.1667, 0.1862], ["Si", 1.0, 0.5, 0.2294], ["Si", 0.1667, 0.8333, 0.2294], ["Si", 0.0, 0.0, 0.2294], ["Si", 0.1667, 0.3333, 0.2294], ["Si", 0.3333, 0.6667, 0.2294], ["Si", 0.3333, 0.1667, 0.2294], ["Si", 0.5, 0.5, 0.2294], ["Si", 0.6667, 0.8333, 0.2294], ["Si", 0.5, 1.0, 0.2294], ["Si", 0.6667, 0.3333, 0.2294], ["Si", 0.8333, 0.6667, 0.2294], ["Si", 0.8333, 0.1667, 0.2294], ["C", 0.1667, 0.6667, 0.2437], ["C", 0.3333, 0.0, 0.2437], ["C", 0.1667, 0.1667, 0.2437], ["C", 0.3333, 0.5, 0.2437], ["C", 0.5, 0.8333, 0.2437], ["C", 0.5, 0.3333, 0.2437], ["C", 0.6667, 0.6667, 0.2437], ["C", 0.8333, 0.0, 0.2437], ["C", 0.6667, 0.1667, 0.2437], ["C", 0.8333, 0.5, 0.2437], ["C", 0.0, 0.8333, 0.2437], ["C", 0.0, 0.3333, 0.2437], ["H", 0.1667, 0.6667, 0.2681], ["H", 0.3333, 0.0, 0.2681], ["H", 0.1667, 0.1667, 0.2681], ["H", 0.3333, 0.5, 0.2681], ["H", 0.5, 0.8333, 0.2681], ["H", 0.5, 0.3333, 0.2681], ["H", 0.6667, 0.6667, 0.2681], ["H", 0.8333, 0.0, 0.2681], ["H", 0.6667, 0.1667, 0.2681], ["H", 0.8333, 0.5, 0.2681], ["H", 0.0, 0.8333, 0.2681], ["H", 0.0, 0.3333, 0.2681], ["Ti", 0.524, 0.4614, 0.8247], ["Ti", 0.9266, 0.7722, 0.7461], ["O", 0.1616, 0.3347, 0.6605], ["O", 0.5175, 0.6008, 0.8535], ["O", 0.6709, 0.8348, 0.9614], ["O", 0.8585, 0.7792, 0.8282], ["O", 0.045, 0.6865, 0.8333], ["O", 0.3468, 0.6806, 0.6611], ["O", 0.0064, 0.9907, 0.9621], ["O", 0.0186, 0.0696, 0.8557], ["O", 0.3689, 0.2978, 0.8416], ["Tb", 0.7333, 0.293, 0.8645], ["O", 0.9984, 0.1896, 0.9092], ["Ti", 0.5338, 0.6902, 0.7638], ["O", 0.8681, 0.1968, 0.8548], ["O", 0.4627, 0.147, 0.7282], ["Tb", 0.1256, 0.2462, 0.7529], ["O", 0.8752, 0.3781, 0.9113], ["O", 0.3705, 0.8658, 0.8924], ["O", 0.7269, 0.768, 0.745], ["O", 0.4898, 0.4912, 0.9614], ["O", 0.0144, 0.3291, 0.7837], ["Ti", 0.848, 0.0609, 0.8836], ["O", 0.2608, 0.0123, 0.8444], ["O", 0.853, 0.6059, 0.7152], ["O", 0.396, 0.0236, 0.7919], ["O", 0.7341, 0.3199, 0.7455], ["Tb", 0.2806, 0.9189, 0.7485], ["O", 0.3419, 0.8033, 0.714], ["O", 0.486, 0.6705, 0.9127], ["Tb", 0.6802, 0.6503, 0.6953], ["O", 0.4995, 0.0249, 0.9643], ["O", 0.5341, 0.4356, 0.7253], ["O", 0.1868, 0.4844, 0.9095], ["O", 0.859, 0.6173, 0.7754], ["O", 0.2985, 0.1404, 0.6622], ["O", 0.9134, 0.8997, 0.7091], ["O", 0.3476, 0.6678, 0.9623], ["O", 0.9883, 0.4897, 0.9626], ["Ti", 0.8224, 0.9865, 0.7275], ["Tb", 0.1858, 0.2953, 0.8738], ["O", 0.8494, 0.6624, 0.6607], ["O", 0.7041, 0.5029, 0.9129], ["Ti", 0.115, 0.9835, 0.6874], ["O", 0.1408, 0.827, 0.6616], ["Tb", 0.1543, 0.5706, 0.8067], ["O", 0.5425, 0.0809, 0.8444], ["O", 0.6483, 0.8104, 0.663], ["O", 0.0925, 0.8227, 0.7143], ["O", 0.0709, 0.5343, 0.7111], ["Tb", 0.348, 0.3326, 0.6912], ["Ti", 0.1296, 0.9549, 0.9381], ["O", 0.0724, 0.8892, 0.7684], ["Ti", 0.0381, 0.36, 0.6888], ["Ti", 0.8204, 0.4793, 0.9392], ["O", 0.2515, 0.0491, 0.9037], ["Tb", 0.6691, 0.177, 0.6959], ["O", 0.2021, 0.47, 0.8447], ["O", 0.4891, 0.3156, 0.7897], ["O", 0.6514, 0.9676, 0.7131], ["O", 0.5865, 0.6199, 0.7983], ["Ti", 0.9974, 0.6493, 0.6885], ["O", 0.1665, 0.3598, 0.9623], ["O", 0.9974, 0.4958, 0.6605], ["Tb", 0.7307, 0.7191, 0.9263], ["O", 0.6895, 0.4792, 0.8398], ["Ti", 0.2596, 0.6126, 0.732], ["O", 0.9103, 0.0459, 0.7637], ["Ti", 0.9974, 0.3282, 0.9356], ["O", 0.1769, 0.1567, 0.7956], ["O", 0.3273, 0.5449, 0.7667], ["O", 0.3043, 0.1428, 0.9632], ["O", 0.5151, 0.9901, 0.6633], ["O", 0.3682, 0.7797, 0.8269], ["Tb", 0.04, 0.8776, 0.8641], ["O", 0.8672, 0.4224, 0.8147], ["O", 0.6533, 0.3199, 0.663], ["O", 0.1675, 0.8402, 0.9626], ["O", 0.5282, 0.8459, 0.775], ["O", 0.7774, 0.8432, 0.8808], ["Ti", 0.8687, 0.6096, 0.8155], ["O", 0.6723, 0.3409, 0.963], ["Ti", 0.831, 0.3089, 0.7808], ["Ti", 0.508, 0.9504, 0.8112], ["O", 0.7226, 0.1352, 0.795], ["O", 0.0059, 0.0051, 0.6591], ["O", 0.6928, 0.0313, 0.9026], ["O", 0.8636, 0.195, 0.9625], ["O", 0.8527, 0.2049, 0.6625], ["Ti", 0.3227, 0.1461, 0.812], ["O", 0.5065, 0.501, 0.6613], ["O", 0.6837, 0.9171, 0.8292], ["O", 0.1917, 0.6849, 0.7619], ["O", 0.834, 0.6467, 0.963], ["O", 0.1863, 0.1261, 0.7169], ["Ti", 0.6903, 0.765, 0.8432], ["O", 0.9832, 0.8228, 0.9129], ["O", 0.9331, 0.2075, 0.7168], ["O", 0.4758, 0.6696, 0.7172], ["Tb", 0.3493, 0.6594, 0.8715], ["Ti", 0.3953, 0.0333, 0.8763], ["Ti", 0.556, 0.311, 0.7494], ["O", 0.5398, 0.1971, 0.8942], ["Tb", 0.4703, 0.2845, 0.9311], ["O", 0.3509, 0.373, 0.9097], ["Ti", 0.3402, 0.5118, 0.9345], ["Tb", 0.912, 0.0941, 0.813], ["O", 0.2079, 0.41, 0.715], ["Ti", 0.4848, 0.814, 0.688], ["Tb", 0.5146, 0.8832, 0.9335]]}, "definitions": "The barrier for holes is the channel's valence edge less the insulator's, and that for electrons is the insulator's conduction edge less the channel's. By our own rule, the glass's valence edge passes over one filled level for every 20 anions, which in oxides usually puts it 0.2 to 0.7 eV under the highest, and with nitrogen can put it further. Its conduction edge passes over up to as many empty levels that are spread over fewer than ten atoms.", "notes_on_the_results": {"known_limit": "Against 12 measured cases on GaN and SiC, ten of this method's conduction edges were within about 0.8 eV, as often high as low. MgO's was about 3 eV too low, and that of an oxide of Al and Ti 1.5 eV too high. So a change in the barrier for electrons between insulators was no better than predicting none. Where our DFT code holds a lanthanide's 4f shell in the core, it uses pslibrary's PAW files with an added f projector. That projector was set by agreement with VASP, so a repeat in VASP isn't wholly independent. "}, "run_times": ["r²SCAN and HSE06 on the channel's crystal in our DFT code (8 atoms): 8 s on 16 vCPUs (Intel Xeon).", "melt, quench and vibrations of the glass with PET-MAD, 6 runs (98 atoms): 2,085 to 2,365 s each on 4 vCPUs (AMD EPYC).", "r²SCAN relaxation of the glass in our DFT code, 6 runs (98 atoms): 110 to 521 s each on 16 vCPUs (AMD EPYC, Intel Xeon).", "levels of the glass in our DFT code, once with HSE06 and twice with dielectric-dependent PBE0, 6 runs (98 atoms): 219 to 518 s each on 16 vCPUs (AMD EPYC, Intel Xeon).", "melt and quench of the insulator on the channel with PET-MAD, 10 runs (278 atoms): 1,041 to 1,723 s each on 16 vCPUs (AMD EPYC, Intel Xeon).", "r²SCAN relaxation of the stack in our DFT code, 10 runs (374 atoms): 182 to 368 s each on 16 vCPUs (AMD EPYC, Intel Xeon)."]}